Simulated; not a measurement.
{"formula": "Mg3In3Sn2", "space_group": "Pmmm", "property": "plasma frequency and Fermi velocity", "method": {"name": "r²SCAN", "program": "The DFT code and BoltzTraP2 26.3.1", "known_error": "In our tests on 28 metals, its plasma frequencies missed the measured ones by 13% in the median and were mostly too high, most of all in the magnets Fe and FeSn, at 1.7 and 2.6 times the measured."}, "notes": ["BoltzTraP2 interpolated the bands from 9240 irreducible k-points. The sums over the Fermi surface are at 300 K, without spin–orbit coupling. The plasma frequency is Drude's, unscreened. All electrons are taken to have one mean free path λ, which isn't calculated. Correlations that make electrons heavier are left out.", "The remaining notes are on the crystal's structure and ground state.", "r²SCAN puts grey tin, the reference for Sn, about 0.1 eV per atom too far below white tin, the metal (against the real difference in Mehl et al., arXiv:2010.07168). So a metal's formation energy can be about 0.1 eV too high for each Sn atom, as our fit to measured intermetallics also finds, with a wide scatter. That changes its energy above the hull only where elemental Sn is a competing phase."], "values": {"plasma_frequency_eV": 7.81, "rms_fermi_velocity_1e5_m_per_s": 11.9, "resistivity_times_mean_free_path_1e-16_ohm_m2": 10.0, "lowest_plasma_frequency_eV": 7.29, "highest_plasma_frequency_eV": 8.22, "resistivity_times_mean_free_path_along_best_axis_1e-16_ohm_m2": 9.24, "resistivity_times_mean_free_path_along_worst_axis_1e-16_ohm_m2": 11.2}, "structure": {"cell": {"a": 4.367, "b": 4.554, "c": 9.631}, "sites": [["Mg", "1a", 0, 0, 0], ["Mg", "2r", 0, 0.5, 0.2494], ["In", "1c", 0, 0, 0.5], ["In", "1f", 0.5, 0.5, 0], ["In", "1h", 0.5, 0.5, 0.5], ["Sn", "2s", 0.5, 0, 0.2366]], "relaxed_in": "r²SCAN", "starting_structure": "a calculated one from the Alexandria database"}, "ground_state": {"method": "r²SCAN", "program": "dft", "energy_above_hull_meV_per_atom": 81, "magnetic_order": "none"}, "notes_on_the_results": {"notes": ["The plasma frequency is 8.22 eV along c, 7.90 along b and 7.29 along a, with a root mean square of 7.81. On their own k-mesh, these sums have 0.39 states per eV and atom at the Fermi level.", "The resistivity times λ is 9.24 × 10⁻¹⁶ Ω m² along c, 9.90 along b and 11.2 along a, with a harmonic mean of 10.0."]}, "run_times": {"this_property": ["r²SCAN single point with band energies (8 atoms, 252 k-points, bands at 82 k-points): 22 s on 4 vCPUs (AMD EPYC).", "r²SCAN single point with band energies, 14 runs (8 atoms, 252 k-points): from 8 s (bands at 198 k-points) to 42 s (bands at 2,310 k-points) on 16 vCPUs (AMD EPYC), summing to 5.4 min.", "BoltzTraP2, band interpolation and Boltzmann transport, 4 runs (8 atoms, 8 bands): from 14 s (82 irreducible k-points) to 25 s (1,265 irreducible k-points) on 4 vCPUs (Intel Xeon), summing to 74 s.", "BoltzTraP2, band interpolation and Boltzmann transport, 2 runs (8 atoms, 8 bands): 44 s (3,472 irreducible k-points) and 5.5 min (9,240 irreducible k-points) on 32 vCPUs (AMD EPYC).", "Together these used 4.8 vCPU-hours."]}}